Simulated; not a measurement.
{"formula": "K2Co3V2O8(OH)2", "space_group": "C2/m", "property": "dielectric response", "method": {"name": "r²SCAN+U (U = 2.3 eV on Co and 1 eV on V) finite displacements for the vibrations and the Born charges, by forces and Berry phases, and HSE06 perturbation theory for the electronic permittivity, at 0 K, in its magnetic order and averaged over that order's domains", "program": "dft", "known_error": "In our tests of this method on magnetic insulators in which HSE06 gave a value, most of them with a U, the electronic permittivity was typically 5% from the measured one (12 crystals, whose mean errors reached 10%), and the static one typically 7% (15, many measured at room temperature, whose mean errors reached 21%), but no tested crystal was molecular or hydrogen-bonded."}, "notes": ["Perturbation theory here doesn't take r²SCAN with spin, so the electronic permittivity is HSE06's, on the same structure.", "Harmonic stretches of bonds to H lie several per cent above the real ones.", "Any group that turns in the real crystal, and would add to the static permittivity, is held here in one orientation.", "The indices and the reflectance, at normal incidence, hold well below the gap and above the vibrations, and the polarisability is by Clausius and Mossotti's relation. A single permittivity is a mean over directions, and the single index and the reflectance follow from the mean electronic permittivity. The principal indices are listed lowest first, and the birefringence is their spread.", "Tensors have x along a and y in the plane of a and b, and a Born tensor is that of the atom at its site's listed position, with a row for each direction of the field. An element's sites are numbered in the structure's order.", "The listed frequencies are harmonic, at Γ and transverse, with each degenerate set given once. Stability away from Γ wasn't calculated.", "The remaining notes are on the crystal's structure and ground state.", "In our tests on oxides, the gap in r²SCAN with a U missed measured ones by 0.5 eV on average, and was about as often too wide as too narrow.", "r²SCAN+U can choose the wrong magnetic order, or give one to a crystal that really has none."], "values": {"static_permittivity": 8.23, "electronic_permittivity": 3.5, "ionic_permittivity": 4.72, "refractive_index": 1.87, "principal_refractive_indices": [1.844, 1.874, 1.898], "birefringence": 0.054, "reflectance_below_the_gap": 0.092, "electronic_polarisability_Å3_per_formula_unit": 24.9, "static_permittivity_tensor": [[6.66, 0, -0.12], [0, 9.89, 0], [-0.12, 0, 8.14]], "electronic_permittivity_tensor": [[3.4, 0, -0.03], [0, 3.51, 0], [-0.03, 0, 3.6]], "born_charges_e": [{"site": "K", "mean": 1.22, "tensor": [[1.3, 0, 0.04], [0, 1.15, 0], [0.03, 0, 1.2]]}, {"site": "Co1", "mean": 2.26, "tensor": [[1.94, 0, -0.09], [0, 3.09, 0], [-0.55, 0, 1.74]]}, {"site": "Co2", "mean": 2.28, "tensor": [[1.76, 0, -0.25], [0, 2.18, 0], [-0.01, 0, 2.9]]}, {"site": "V", "mean": 3.55, "tensor": [[3.57, 0, 0.05], [0, 3.48, 0], [-0.01, 0, 3.61]]}, {"site": "O1", "mean": -1.61, "tensor": [[-1.57, 0, 0.04], [0, -1.79, 0], [0.04, 0, -1.46]]}, {"site": "O2", "mean": -1.77, "tensor": [[-3.37, 0, -0.62], [0, -0.83, 0], [-0.68, 0, -1.11]]}, {"site": "O3", "mean": -1.77, "tensor": [[-0.92, 0, -0.18], [0, -0.87, 0], [-0.35, 0, -3.53]]}, {"site": "O4", "mean": -1.81, "tensor": [[-1.46, -0.75, 0.4], [-0.91, -2.57, 0.57], [0.54, 0.67, -1.4]]}, {"site": "H", "mean": 0.58, "tensor": [[1.16, 0, 0.16], [0, 0.28, 0], [0.18, 0, 0.3]]}], "infrared_active_frequencies_cm-1": [83, 111, 144, 156, 168, 178, 200, 212, 229, 230, 262, 314, 331, 365, 372, 374, 397, 403, 422, 461, 736, 754, 791, 850, 859, 922, 3562], "permittivity_that_each_adds": [0.78, 0.05, 0.01, 0.11, 0.05, 0.42, 0.58, 0.3, 0.44, 0.33, 0.07, 0.0, 0.11, 0.08, 0.07, 0.17, 0.01, 0.01, 0.14, 0.06, 0.32, 0.29, 0.12, 0.01, 0.15, 0.02, 0.02], "other_optical_frequencies_cm-1": [102, 112, 115, 124, 163, 166, 178, 197, 204, 238, 265, 266, 308, 336, 370, 377, 401, 416, 427, 460, 728, 749, 808, 847, 881, 924, 3562], "highest_polar_longitudinal_frequency_cm-1": 3589}, "structure": {"cell": {"a": 15.1, "b": 5.97, "c": 5.25, "beta": 104.72}, "sites": [["K", "4i", 0.2352, 0, 0.2949], ["Co", "2a", 0, 0, 0], ["Co", "4h", 0, 0.261, 0.5], ["V", "4i", 0.3818, 0, 0.9112], ["O", "4i", 0.0704, 0, 0.7158], ["O", "4i", 0.2665, 0, 0.8213], ["O", "4i", 0.4174, 0, 0.2534], ["O", "8j", 0.0823, 0.2613, 0.2222], ["H", "4i", 0.1369, 0, 0.7523]], "relaxed_in": "r²SCAN+U (U = 2.3 eV on Co and 1 eV on V)", "starting_structure": "a calculated one from the Open Quantum Materials Database"}, "ground_state": {"method": "r²SCAN+U", "program": "dft", "energy_above_hull_meV_per_atom": 0, "magnetic_order": "antiferromagnetic"}, "notes_on_the_results": {"notes": ["Of the 4.72 that the ions add to the mean permittivity, 0.78 comes from the vibration at 83 cm⁻¹ (kinetic energy 77% K and 14% O), 0.58 from that at 200 cm⁻¹ (32% Co, 31% V and 31% O) and 0.44 from that at 229 cm⁻¹ (72% Co and 21% O). The polar vibrations' mean frequency, weighted by what each adds and taken over inverse squares, is 162 cm⁻¹.", "The lowest optical vibration's kinetic energy is 77% K and 14% O, and the highest one's 94% H.", "The structure's symmetry forbids piezoelectricity.", "For comparison, the crystal was relaxed again and calculated wholly in PBEsol, with a U of 3.32 eV on Co and 2.4 eV on V. Its volume there is 2.2% smaller. Its gap on the k-mesh is then 2.60 eV. That gives a mean electronic permittivity of 4.16 and a static one of 9.32, with the lowest vibration at 78 cm⁻¹. That relaxation, and any run in PBEsol with phonons or Berry phases, count in this record's times, but not in its values."]}, "run_times": {"this_property": ["r²SCAN+U finite-difference Γ-point phonons with their ground state (38 atoms, 36 k-points, spin-polarised): 63 min on 16 vCPUs (AMD EPYC).", "r²SCAN+U single point with Berry-phase polarisation, 58 runs (38 atoms, 72 k-points, spin-polarised): 32 s to 4.3 min each on 16 vCPUs, summing to 1.8 h.", "HSE06 single point (38 atoms, 12 k-points, spin-polarised): 23 min on 16 vCPUs (AMD EPYC).", "HSE06 DFPT permittivity and Born charges with their ground state (38 atoms, 12 k-points, further k-points of its own for the field's response, spin-polarised): 16 min on 32 vCPUs (Intel Xeon).", "PBEsol+U single point, 3 runs (38 atoms, spin-polarised): from 14 s (24 k-points) to 53 s (105 k-points) on 16 vCPUs (AMD EPYC), summing to 87 s.", "PBEsol+U search for the lowest filling of the orbitals (38 atoms, 8 k-points, spin-polarised, light settings): 12 min on 4 vCPUs (AMD EPYC).", "PBEsol+U relaxation (38 atoms, 24 k-points, spin-polarised, 7 steps): 27 s on 16 vCPUs (AMD EPYC).", "PBEsol+U single point with band energies, 3 runs (38 atoms, 105 k-points, spin-polarised): from 45 s (bands at 30 k-points) to 75 s (bands at 110 k-points) on 16 vCPUs (AMD EPYC), summing to 2.9 min.", "PBEsol+U DFPT Γ-point phonons, permittivity and Born charges with their ground state (38 atoms, 40 k-points, spin-polarised): 6.8 h on 16 vCPUs (AMD EPYC).", "Together these used 171 vCPU-hours."]}}